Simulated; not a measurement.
{"formula": "LaIrSb", "space_group": "Pnma", "property": "Mössbauer parameters", "of": {"nucleus": "121Sb"}, "method": {"name": "r²SCAN", "program": "dft", "known_error": "In our tests its isomer shifts missed 16 measured ones by 0.5 mm/s on average, and its quadrupole couplings missed 83 measured ones of various elements, three of them Sb's, by 10% in the median."}, "notes": ["The parameters are for atoms at rest. Velocities are for the γ ray of 37.13 keV. The coupling is eQVzz, for the ground level's tabulated quadrupole moment Q of −543 mb (Stone, IAEA, INDC(NDS)-0833, 2021).", "The isomer shift is against InSb, from the density at the nucleus by a straight line that is fitted to the measured shifts of 16 sites. In our tests that line put InSb itself at +0.47 mm/s, and not at zero. How well it ranks similar crystals hasn't been tested.", "Spin–orbit coupling is left out, which can move the gradients at and beside Ir and Sb. In our tests it moved some heavy elements' by next to nothing, and Bi's in Bi₂Se₃ by over half."], "caution": "The crystal's structure or ground state is in some doubt; see the notes after the results.", "structure": {"cell": {"a": 7.572, "b": 4.639, "c": 7.98}, "sites": [["La", "4c", 0.0185, 0.25, 0.1911], ["Ir", "4c", 0.2995, 0.25, 0.9078], ["Sb", "4c", 0.1737, 0.25, 0.5857]], "relaxed_in": "r²SCAN", "starting_structure": "a calculated one from the Materials Project"}, "values": {"sites": {"Sb": {"isomer_shift_mm_per_s": 1.73, "quadrupole_coupling_mm_per_s": -2.13, "Vzz_1e21_V_per_m2": 4.87, "asymmetry": 0.2, "Vzz_axis": "at 76° to its shortest bond (to Ir)"}}}, "ground_state": {"method": "r²SCAN", "program": "dft", "energy_above_hull_meV_per_atom": 42, "magnetic_order": "none"}, "notes_on_the_results": {"notes": ["By Löwdin's projections, Sb's valence shell holds 1.51 s and 3.49 p electrons, of which the p orbital along the axis of Vzz holds 1.14 electrons, and the two across it 1.17 each on average. These counts move charge from anions to cations, so they compare only between sites with like neighbours, and to about 0.03 electron. In our tests an imbalance of under 0.2 electron followed the gradient poorly. In a few test crystals an s electron was worth about −19 mm/s of shift, and a p electron +1.", "The remaining notes are on the crystal's structure and ground state.", "Learned potentials relaxed some other structures of this formula and put them higher, and DFT didn't calculate them, so one may still be lower."]}, "run_times": {"this_property": ["r²SCAN single point with electric field gradients, 2 runs (12 atoms): 13 s (320 k-points) and 24 s (686 k-points) on 16 vCPUs (AMD EPYC).", "r²SCAN single point (12 atoms, 320 k-points): 23 s on 16 vCPUs (AMD EPYC).", "Together these used 16 vCPU-minutes."]}}